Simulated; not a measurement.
{"formula": "Y4CTe2", "space_group": "C2/m", "property": "magnetic moments under pressure", "method": {"name": "r²SCAN+rVV10, from cells of slightly less and more volume with the shape and atoms relaxed, at 0 K", "program": "dft", "known_error": "In our tests of r²SCAN on three strongly magnetic metals, the net moment's fall with pressure was within 12% of the measured one in two of them, but three times too small in YFe₂, and in 29 crystals whose d ln m/d ln V was 1 or more, another meta-GGA found no magnetic order in half, and typically differed by a factor of two in the rest."}, "notes": ["The values leave out spin–orbit coupling."], "caution": "The crystal's structure or ground state is in some doubt; see the notes after the results.", "structure": {"cell": {"a": 12.205, "b": 3.89, "c": 8.204, "beta": 117.03}, "sites": [["Y", "4i", 0.0656, 0, 0.3306], ["Y", "4i", 0.3599, 0, 0.948], ["C", "2a", 0, 0, 0], ["Te", "4i", 0.3429, 0, 0.3171]], "relaxed_in": "r²SCAN+rVV10", "starting_structure": "a calculated one from the Alexandria database"}, "values": {"log_moment_slope_with_log_volume": 0.7, "hydrostatic_bulk_modulus_GPa": 66.7}, "ground_state": {"method": "r²SCAN+rVV10", "program": "dft", "energy_above_hull_meV_per_atom": 27, "magnetic_order": "ferromagnetic", "kind_of_order_is_decided_in_this_method": false}, "notes_on_the_results": {"notes": ["With 2% less and more volume (steps of 0.02 in ln V), and the shape and atoms relaxed, in the same magnetic order, the pressure changes by +1.40 and −1.27 GPa, which is a bulk modulus of 66.7 GPa. Each 1% of volume changes a by 0.52%, b by 0.25% and c by 0.29%, and the angles too.", "The integral of the spin density's size, which is 0.10 μB per atom, changes by −1.44% when squeezed and by +1.37% when stretched, so d ln m/d ln V is 0.70. The net moment changes by +0.007 and −0.012 μB per formula unit.", "The remaining notes are on the crystal's structure and ground state.", "The magnetic order is undecided, since the lowest states are too close to rank with confidence. DFT often gives a metal weak moments that the real one lacks, so this one's may not be real."]}, "run_times": {"this_property": ["r²SCAN+rVV10 relaxation in a fixed cell, 7 runs (7 atoms, 525 k-points, spin-polarised): from 36 s (4 steps) to 76 s (5 steps) on 16 vCPUs (AMD EPYC), summing to 6.2 min."]}}